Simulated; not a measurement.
{"formula": "C15H14N2O", "space_group": "P2_1", "property": "electric field gradients and quadrupole couplings", "method": {"name": "r²SCAN+rVV10", "program": "dft", "known_error": "In our tests on 74 crystals, 83 quadrupole couplings of various elements lay typically 10% from the measured ones, and within 25% four times in five, though small ones can be far off."}, "notes": ["The gradients are for atoms at rest. Vzz is the tensor's principal value of largest size. A coupling is the size of eQVzz/h, for the isotope's tabulated quadrupole moment Q (Stone, IAEA, INDC(NDS)-0833, 2021). A site's number counts its element's sites in the structure's order.", "Our tests had no ²H, and no ¹⁴N in a molecule. Where water or a CH₃, NH₃ or NH₄ group turns, a measured coupling is an average, and can be far smaller.", "The remaining notes are on the crystal's structure and ground state.", "In a crystal of molecules, the gap in r²SCAN+rVV10 was typically 35 to 45% narrower than by G₀W₀ in our tests."], "values": {"sites": {"C1": {"Vzz_1e21_V_per_m2": 3.24, "asymmetry": 0.05}, "C2": {"Vzz_1e21_V_per_m2": 3.05, "asymmetry": 0.09}, "C3": {"Vzz_1e21_V_per_m2": 2.99, "asymmetry": 0.12}, "C4": {"Vzz_1e21_V_per_m2": 2.85, "asymmetry": 0.21}, "C5": {"Vzz_1e21_V_per_m2": 2.73, "asymmetry": 0.21}, "C6": {"Vzz_1e21_V_per_m2": 2.31, "asymmetry": 0.13}, "C7": {"Vzz_1e21_V_per_m2": 2.63, "asymmetry": 0.16}, "C8": {"Vzz_1e21_V_per_m2": 2.47, "asymmetry": 0.6}, "C9": {"Vzz_1e21_V_per_m2": 2.11, "asymmetry": 0.41}, "C10": {"Vzz_1e21_V_per_m2": 1.75, "asymmetry": 0.61}, "C11": {"Vzz_1e21_V_per_m2": 0.63, "asymmetry": 0.48}, "C12": {"Vzz_1e21_V_per_m2": -2.37, "asymmetry": 0.68}, "C13": {"Vzz_1e21_V_per_m2": -2.39, "asymmetry": 0.27}, "C14": {"Vzz_1e21_V_per_m2": 2.46, "asymmetry": 0.52}, "C15": {"Vzz_1e21_V_per_m2": 3.39, "asymmetry": 0.43}, "H1": {"Vzz_1e21_V_per_m2": 2.88, "asymmetry": 0.06, "isotope": "2H", "quadrupole_coupling_size_MHz": 0.199, "highest_NQR_line_MHz": 0.152}, "H2": {"Vzz_1e21_V_per_m2": 2.85, "asymmetry": 0.05, "isotope": "2H", "quadrupole_coupling_size_MHz": 0.197, "highest_NQR_line_MHz": 0.15}, "H3": {"Vzz_1e21_V_per_m2": 2.89, "asymmetry": 0.07, "isotope": "2H", "quadrupole_coupling_size_MHz": 0.2, "highest_NQR_line_MHz": 0.153}, "H4": {"Vzz_1e21_V_per_m2": 2.87, "asymmetry": 0.07, "isotope": "2H", "quadrupole_coupling_size_MHz": 0.199, "highest_NQR_line_MHz": 0.153}, "H5": {"Vzz_1e21_V_per_m2": 2.94, "asymmetry": 0.05, "isotope": "2H", "quadrupole_coupling_size_MHz": 0.203, "highest_NQR_line_MHz": 0.155}, "H6": {"Vzz_1e21_V_per_m2": 2.84, "asymmetry": 0.07, "isotope": "2H", "quadrupole_coupling_size_MHz": 0.196, "highest_NQR_line_MHz": 0.151}, "H7": {"Vzz_1e21_V_per_m2": 2.87, "asymmetry": 0.07, "isotope": "2H", "quadrupole_coupling_size_MHz": 0.198, "highest_NQR_line_MHz": 0.152}, "H8": {"Vzz_1e21_V_per_m2": 2.79, "asymmetry": 0.04, "isotope": "2H", "quadrupole_coupling_size_MHz": 0.193, "highest_NQR_line_MHz": 0.147}, "H9": {"Vzz_1e21_V_per_m2": 2.87, "asymmetry": 0.08, "isotope": "2H", "quadrupole_coupling_size_MHz": 0.198, "highest_NQR_line_MHz": 0.152}, "H10": {"Vzz_1e21_V_per_m2": 2.74, "asymmetry": 0.03, "isotope": "2H", "quadrupole_coupling_size_MHz": 0.189, "highest_NQR_line_MHz": 0.143}, "H11": {"Vzz_1e21_V_per_m2": 2.64, "asymmetry": 0.2, "isotope": "2H", "quadrupole_coupling_size_MHz": 0.182, "highest_NQR_line_MHz": 0.146}, "H12": {"Vzz_1e21_V_per_m2": 2.68, "asymmetry": 0.02, "isotope": "2H", "quadrupole_coupling_size_MHz": 0.185, "highest_NQR_line_MHz": 0.14}, "H13": {"Vzz_1e21_V_per_m2": 3.71, "asymmetry": 0.21, "isotope": "2H", "quadrupole_coupling_size_MHz": 0.257, "highest_NQR_line_MHz": 0.206}, "H14": {"Vzz_1e21_V_per_m2": 2.48, "asymmetry": 0.04, "isotope": "2H", "quadrupole_coupling_size_MHz": 0.172, "highest_NQR_line_MHz": 0.13}, "O": {"Vzz_1e21_V_per_m2": -13.7, "asymmetry": 0.49, "isotope": "17O", "quadrupole_coupling_size_MHz": 8.5, "highest_NQR_line_MHz": 2.44}, "N1": {"Vzz_1e21_V_per_m2": -5.59, "asymmetry": 0.49, "Vzz_axis": "at 89° to the line to its nearest atom, an H", "isotope": "14N", "quadrupole_coupling_size_MHz": 2.77, "highest_NQR_line_MHz": 2.41}, "N2": {"Vzz_1e21_V_per_m2": -10.8, "asymmetry": 0.16, "Vzz_axis": "at 82° to the line to its nearest atom, an H", "isotope": "14N", "quadrupole_coupling_size_MHz": 5.33, "highest_NQR_line_MHz": 4.21}}}, "structure": {"cell": {"a": 8.066, "b": 6.552, "c": 11.62, "beta": 107.85}, "sites": [["C", "2a", 0.0105, -0.0098, 0.391], ["C", "2a", -0.0007, 0.8352, 0.684], ["C", "2a", 0.094, 0.1578, 0.3603], ["C", "2a", 0.1668, 0.5, 0.6225], ["C", "2a", 0.1762, 0.844, 0.6977], ["C", "2a", 0.1747, 0.74, 0.0482], ["C", "2a", 0.1951, 0.5854, 0.9715], ["C", "2a", 0.2606, 0.6763, 0.6671], ["C", "2a", 0.2523, 0.72, 0.1722], ["C", "2a", 0.2888, 0.4085, 0.0157], ["C", "2a", 0.3106, 0.2441, 0.932], ["C", "2a", 0.345, 0.5438, 0.2178], ["C", "2a", 0.3613, 0.3846, 0.1413], ["C", "2a", 0.454, 0.6856, 0.6829], ["C", "2a", 0.4866, 0.8562, 0.6041], ["H", "2a", 0.0655, 0.466, 0.292], ["H", "2a", 0.0841, 0.8534, 0.4265], ["H", "2a", 0.0968, 0.8735, 0.0121], ["H", "2a", 0.1353, 0.6002, 0.8748], ["H", "2a", 0.2322, 0.1487, 0.3721], ["H", "2a", 0.2325, 0.3706, 0.5974], ["H", "2a", 0.2496, 0.9814, 0.7325], ["H", "2a", 0.244, 0.287, 0.8385], ["H", "2a", 0.2391, 0.8384, 0.2342], ["H", "2a", 0.2566, 0.0981, 0.9492], ["H", "2a", 0.4079, 0.6333, 0.4002], ["H", "2a", 0.4483, 0.2168, 0.941], ["H", "2a", 0.4633, 0.1013, 0.1346], ["H", "2a", 0.4895, 0.5448, 0.645], ["O", "2a", 0.4235, 0.8453, 0.4926], ["N", "2a", 0.4199, 0.5179, 0.3428], ["N", "2a", 0.4395, 0.2055, 0.1915]], "relaxed_in": "r²SCAN+rVV10", "starting_structure": "a measured one from the Crystallography Open Database"}, "ground_state": {"method": "r²SCAN+rVV10", "program": "dft", "energy_above_hull_meV_per_atom": 152, "magnetic_order": "none"}, "notes_on_the_results": {"notes": ["By Löwdin's projections, N1's p orbital along the axis of Vzz holds 1.55 electrons, and the two across it 1.25 each on average; N2's p orbital along the axis of Vzz holds 1.71 electrons, and the two across it 1.21 each on average. These counts move charge from anions to cations, so they compare only between sites with like neighbours, and to about 0.03 electron. In our tests such counts followed large changes of a gradient, but not always those of about 10%."]}, "run_times": {"this_property": ["r²SCAN+rVV10 single point with electric field gradients (64 atoms, 72 k-points): 31 s on 16 vCPUs (Intel Xeon).", "r²SCAN+rVV10 single point (64 atoms, 72 k-points): 75 s on 16 vCPUs (Intel Xeon).", "Together these used 28 vCPU-minutes."]}}